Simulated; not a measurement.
{"formula": "MgV2Se4", "space_group": "C2/m", "property": "a calculation that gave no result", "of": {"calculation": "the electrons' response", "settings": {"functional": "hse06"}}, "method": {"name": "the electrons' response in HSE06, for the crystal as relaxed in r²SCAN", "program": "dft"}, "notes": ["The remaining notes are on the crystal's structure and ground state.", "r²SCAN can choose the wrong magnetic order, or give one to a crystal that really has none."], "caution": "The crystal's structure or ground state is in some doubt; see the notes after the results.", "structure": {"cell": {"a": 13.699, "b": 3.697, "c": 6.237, "beta": 114.32}, "sites": [["Mg", "2a", 0, 0, 0], ["V", "4i", 0.2555, 0, 0.2953], ["Se", "4i", 0.1223, 0, 0.4679], ["Se", "4i", 0.3565, 0, 0.0115]], "relaxed_in": "r²SCAN", "starting_structure": "a calculated one from the Alexandria database"}, "ground_state": {"method": "r²SCAN", "program": "dft", "energy_above_hull_meV_per_atom": 11, "magnetic_order": "ferromagnetic"}, "notes_on_the_results": {"notes": ["The electrons, or their response, did not reach self-consistency.", "The remaining notes are on the crystal's structure and ground state.", "Without a U, the gap in r²SCAN of a compound with moments on an open d shell can be several times too narrow."]}, "run_times": {"this_calculation": ["HSE06 single point (7 atoms, 60 k-points, spin-polarised): 29 s on 16 vCPUs (Intel Xeon).", "HSE06 DFPT permittivity and Born charges with their ground state, stopped by an error, 2 runs (7 atoms, 60 k-points, spin-polarised): 16 to 20 min each on 32 vCPUs (Intel Xeon).", "Together these used 19 vCPU-hours."]}}